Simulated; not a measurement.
{"material": "amorphous SiO₂/largely crystalline HfO₂ with an oxide layer of 75% P and 25% Ga", "family": "dipole layers between amorphous silica and largely crystalline hafnia", "design": {"dopant": "P", "codopant": "Ga", "share": 25}, "added_cations_1e14_per_cm2": {"Ga": 1.81, "P": 5.44}, "method": "Learned potentials made this structure. NEP89 quenched the two films, and PET-MAD relaxed them, and then, with every mass set to 25 u, melted the middle of the stack at 5000 K, held it at 3200 K for 4.5 ps, cooled it to 1400 K in 9 ps and then to 100 K, and relaxed it. r²SCAN at 500 eV (PAW, Γ point, dipole correction) then relaxed it for up to 12 steps, towards 0.12 eV/Å. Atoms tagged 0 stayed where the potentials put them, and those tagged 2 moved as one body. The undoped stacks' and crystalline oxides' values were calculated beforehand in the DFT code, with the same PAW files. A threshold shift is the vacuum step of a blank, which is the same stack with a layer of HfO₂, less this stack's. In trials with P alone, no chain of bonds joined the silica to the hafnia in 3 of 16 cells. The shift of such a cell is that of two separate faces with the oxide between them, and not of a bonded gate stack.", "check_against_measurements": "This method missed its check: for six elements, differences between mean shifts were 0.32 V off, where 0.25 was allowed and predicting no change gives 0.44. That supports a large change's direction, and not its size. The other quantities are unchecked. No measured shift was compared for Ga. No measured shift was compared for P.", "limits": "There is no silicon channel, gate metal or fixed charge, and the layer was put at the interface by hand. The potentials have no explicit long-range electrostatics. PET-MAD's energies favour large dipoles more than r²SCAN's do, so it probably exaggerates differences between layers. The slab's free faces can set its gap. The melt's height is fixed by an assumed volume for each oxide, which the added thickness mostly repeats.", "note": "This is one small glass. Its step scatters from glass to glass by 0.6 to 1.2 V, depending on the layer, so only the mean of many is a prediction. A state's shares are as the DFT code divides it among the atoms, and another division would give other shares.", "zero_of_the_shifts": "The blank only adds HfO₂ to HfO₂, which should shift nothing, yet its vacuum step lies 0.26 ± 0.05 V from that of the stack with no layer, for an unknown cause. So the zero of these shifts is unsure by about that much, and those from the blank were mostly more negative than the measured ones.", "threshold_shift_of_all_cells_V": {"mean": -0.287, "standard_error": 0.1, "cells": 124, "mean_from_the_stack_with_no_layer": -0.021}, "r2SCAN": {"vacuum_step_hafnia_less_silica_eV": -0.379, "slab_gap_eV": 4.235, "highest_filled_state_shares": {"O": 0.95, "Si": 0.0, "Hf": 0.05, "P": 0.0, "Ga": 0.0}, "lowest_empty_state_shares": {"O": 0.62, "Si": 0.13, "Hf": 0.07, "P": 0.02, "Ga": 0.16}, "threshold_shift_V": -0.355, "largest_force_left_eV_per_angstrom": 0.154, "dopants": {"Ga": {"effective_coordination_number": 3.9, "oxygen_bond_angstrom": 1.848, "share_of_its_oxygens_on_Si": 0.12, "share_of_its_oxygens_on_Hf": 0.62}, "P": {"effective_coordination_number": 3.88, "oxygen_bond_angstrom": 1.534, "share_of_its_oxygens_on_Si": 0.14, "share_of_its_oxygens_on_Hf": 0.57}}, "Si_O_Si_bridges": 46, "oxygens_on_one_Si": 4, "O_O_bonds": 0}, "structure_from_the_learned_potentials": {"cell_angstrom": [10.5, 10.5, 30.0], "elements": "O O Si O O O O O O O Si O O O Si Si O O Si Si O O Si Si O O Si O Si Si O Si Si Si Si Si O Si Si O Si O Si O O O O O Si O O O O O O Si O O O O O O O Si O O Si O O O O O O Hf Hf Hf O O O Hf O O O O O Hf O O O Hf Hf Hf O O O Hf O O O O O Hf O O O O O O O Hf O O O O Hf O Hf O O Hf Hf O O O Hf O O O O O Hf O Hf Hf Hf Hf O Hf O O O Hf O Hf O O O O P O O O O O Ga P O P P Ga P O O O O O O O P O", "tags": "10100010110100101111011010000011100011111111101011110000100000100001011122112221211122111112122221211212212122121111121221112222222111121112222111111111111111111111111111", "positions_angstrom": [[8.489, 8.628, 10.086], [10.096, 2.97, 6.117], [1.085, 10.012, 11.397], [10.276, 7.886, 8.24], [8.275, 9.634, 7.597], [0.673, 5.413, 7.359], [8.214, 4.858, 10.426], [6.567, 9.819, 5.452], [1.162, 6.452, 9.822], [0.487, 0.965, 11.704], [7.968, 6.648, 6.466], [6.063, 3.438, 13.567], [10.433, 0.871, 7.661], [6.603, 4.826, 8.458], [6.49, 7.478, 12.933], [10.237, 1.318, 6.107], [3.176, 2.429, 15.671], [9.19, 2.132, 13.041], [8.066, 1.444, 12.099], [2.358, 5.599, 10.449], [8.426, 7.992, 5.61], [3.86, 4.395, 13.074], [5.393, 4.565, 12.588], [3.906, 7.888, 8.016], [3.658, 6.442, 10.939], [9.047, 0.356, 5.482], [1.273, 0.52, 8.492], [5.052, 3.951, 6.636], [8.095, 9.594, 5.984], [8.754, 8.41, 8.549], [5.699, 4.265, 11.021], [4.851, 7.49, 10.658], [3.035, 2.871, 9.554], [2.573, 0.771, 5.953], [4.541, 2.48, 7.087], [5.128, 10.182, 6.117], [2.436, 9.838, 12.261], [0.121, 2.396, 12.317], [8.852, 8.916, 11.617], [8.003, 7.882, 12.546], [6.676, 5.162, 10.027], [5.358, 8.228, 12.021], [2.59, 3.667, 12.374], [2.783, 4.469, 9.35], [1.789, 4.935, 11.785], [2.347, 10.496, 7.388], [3.144, 2.704, 11.17], [4.578, 6.407, 7.867], [9.072, 3.516, 10.084], [10.358, 3.387, 11.052], [6.205, 6.691, 10.241], [8.08, 2.259, 10.66], [7.896, 7.128, 8.035], [5.435, 1.147, 6.799], [3.135, 2.264, 6.291], [9.962, 4.317, 7.079], [8.308, 10.396, 11.859], [4.354, 2.448, 8.694], [2.32, 7.533, 7.777], [6.473, 6.124, 6.109], [8.878, 5.3, 6.356], [1.109, 0.936, 5.272], [4.283, 8.459, 9.501], [0.96, 6.769, 8.252], [9.624, 3.639, 8.526], [4.681, 8.892, 7.002], [5.628, 5.337, 7.26], [1.801, 1.956, 9.064], [3.78, 10.468, 5.193], [10.458, 8.896, 11.839], [1.423, 2.865, 13.195], [1.205, 9.986, 9.752], [5.848, 5.651, 22.796], [7.103, 2.149, 24.378], [8.625, 3.737, 19.324], [6.137, 2.159, 20.729], [8.571, 5.653, 22.983], [5.849, 2.149, 22.796], [5.811, 0.4, 24.753], [2.483, 8.893, 16.917], [5.809, 7.406, 24.752], [2.299, 5.108, 17.946], [1.324, 7.268, 17.078], [9.936, 3.931, 20.969], [0.556, 3.901, 24.744], [9.688, 7.401, 23.271], [2.181, 10.328, 15.345], [2.121, 6.896, 20.247], [7.23, 3.861, 20.949], [3.415, 0.452, 19.305], [8.803, 0.552, 19.491], [7.105, 9.148, 24.378], [4.681, 0.093, 20.97], [3.324, 2.152, 22.992], [5.852, 9.146, 22.794], [9.686, 3.901, 23.27], [0.557, 0.4, 24.745], [7.275, 0.39, 20.911], [8.573, 9.15, 22.984], [4.687, 5.73, 19.173], [7.446, 2.152, 19.131], [4.435, 7.404, 23.282], [9.166, 9.139, 19.49], [8.253, 7.399, 24.801], [2.998, 3.901, 24.804], [4.796, 7.529, 21.121], [5.81, 3.903, 24.753], [4.72, 3.994, 21.081], [8.25, 3.901, 24.796], [1.848, 9.15, 24.378], [10.081, 2.11, 19.005], [0.556, 7.401, 24.745], [3.53, 8.843, 18.648], [6.272, 9.528, 16.243], [6.165, 5.611, 20.647], [2.098, 0.692, 20.643], [0.8, 2.138, 20.644], [0.599, 5.645, 22.788], [7.66, 5.516, 19.164], [1.849, 5.649, 24.376], [7.105, 5.651, 24.377], [4.224, 1.602, 13.328], [0.138, 2.628, 16.088], [4.834, 3.348, 17.3], [9.686, 0.402, 23.272], [3.321, 9.154, 22.992], [2.997, 0.402, 24.807], [3.322, 5.653, 22.99], [0.596, 2.149, 22.79], [8.252, 0.4, 24.799], [4.437, 0.402, 23.283], [9.882, 0.748, 21.173], [8.794, 7.258, 19.391], [1.655, 1.547, 16.726], [6.205, 9.193, 20.787], [4.438, 3.904, 23.281], [2.029, 3.911, 20.507], [3.621, 3.887, 19.223], [7.242, 7.443, 20.688], [0.598, 9.146, 22.79], [8.569, 2.15, 22.984], [1.85, 2.151, 24.376], [2.996, 7.401, 24.805], [0.834, 5.618, 20.774], [7.836, 7.915, 17.487], [2.338, 2.298, 18.426], [10.49, 5.841, 18.691], [6.236, 9.387, 18.723], [7.218, 9.294, 17.532], [4.804, 9.808, 14.271], [9.149, 4.237, 14.751], [5.662, 1.839, 15.385], [6.7, 1.218, 13.065], [4.591, 2.107, 19.496], [3.727, 7.281, 19.65], [5.603, 1.99, 13.824], [6.245, 7.825, 14.517], [5.322, 8.801, 15.264], [4.468, 2.153, 16.482], [3.156, 0.028, 13.772], [1.044, 5.81, 17.525], [4.179, 8.11, 15.979], [4.221, 0.799, 17.177], [1.594, 10.368, 17.861], [6.177, 5.903, 12.952], [9.845, 6.955, 21.066], [8.905, 3.962, 17.291], [8.136, 10.486, 17.481], [9.757, 3.928, 16.038], [0.4, 5.125, 16.296]]}, "structure_after_r2SCAN": {"cell_angstrom": [10.5, 10.5, 30.0], "elements": "O O Si O O O O O O O Si O O O Si Si O O Si Si O O Si Si O O Si O Si Si O Si Si Si Si Si O Si Si O Si O Si O O O O O Si O O O O O O Si O O O O O O O Si O O Si O O O O O O Hf Hf Hf O O O Hf O O O O O Hf O O O Hf Hf Hf O O O Hf O O O O O Hf O O O O O O O Hf O O O O Hf O Hf O O Hf Hf O O O Hf O O O O O Hf O Hf Hf Hf Hf O Hf O O O Hf O Hf O O O O P O O O O O Ga P O P P Ga P O O O O O O O P O", "tags": "10100010110100101111011010000011100011111111101011110000100000100001011122112221211122111112122221211212212122121111121221112222222111121112222111111111111111111111111111", "positions_angstrom": [[8.544, 8.653, 10.082], [10.096, 2.97, 6.117], [1.172, 10.073, 11.414], [10.276, 7.886, 8.24], [8.275, 9.634, 7.597], [0.673, 5.413, 7.359], [8.268, 4.922, 10.402], [6.567, 9.819, 5.452], [1.179, 6.452, 9.819], [0.567, 1.033, 11.678], [7.968, 6.648, 6.466], [6.217, 3.479, 13.441], [10.433, 0.871, 7.661], [6.603, 4.826, 8.458], [6.576, 7.531, 12.911], [10.237, 1.318, 6.107], [3.388, 2.559, 15.741], [9.276, 2.167, 13.044], [8.179, 1.476, 12.076], [2.398, 5.624, 10.442], [8.426, 7.992, 5.61], [3.962, 4.424, 13.065], [5.475, 4.621, 12.55], [3.906, 7.888, 8.016], [3.705, 6.478, 10.891], [9.047, 0.356, 5.482], [1.273, 0.52, 8.492], [5.052, 3.951, 6.636], [8.095, 9.594, 5.984], [8.754, 8.41, 8.549], [5.737, 4.33, 10.977], [4.902, 7.531, 10.64], [3.037, 2.884, 9.549], [2.573, 0.771, 5.953], [4.541, 2.48, 7.087], [5.128, 10.182, 6.117], [2.538, 9.918, 12.258], [0.208, 2.46, 12.326], [8.954, 8.948, 11.602], [8.088, 7.923, 12.515], [6.727, 5.216, 10.008], [5.422, 8.261, 12.001], [2.678, 3.707, 12.377], [2.792, 4.483, 9.339], [1.88, 4.983, 11.802], [2.347, 10.496, 7.388], [3.189, 2.74, 11.156], [4.578, 6.407, 7.867], [9.127, 3.569, 10.1], [10.421, 3.457, 11.06], [6.258, 6.748, 10.201], [8.154, 2.314, 10.657], [7.896, 7.128, 8.035], [5.435, 1.147, 6.799], [3.135, 2.264, 6.291], [9.962, 4.317, 7.079], [8.441, 10.44, 11.811], [4.354, 2.448, 8.694], [2.32, 7.533, 7.777], [6.473, 6.124, 6.109], [8.878, 5.3, 6.356], [1.109, 0.936, 5.272], [4.314, 8.49, 9.481], [0.96, 6.769, 8.252], [9.624, 3.639, 8.526], [4.681, 8.892, 7.002], [5.628, 5.337, 7.26], [1.804, 1.969, 9.048], [3.78, 10.468, 5.193], [10.556, 8.936, 11.838], [1.526, 2.895, 13.185], [1.246, 10.004, 9.757], [6.626, 5.95, 22.59], [7.88, 2.448, 24.172], [9.354, 4.101, 19.084], [6.946, 2.442, 20.524], [9.349, 5.952, 22.777], [6.626, 2.449, 22.59], [6.588, 0.699, 24.547], [2.792, 9.22, 16.946], [6.587, 7.705, 24.546], [2.847, 5.208, 17.72], [1.834, 7.447, 16.988], [10.684, 4.177, 20.728], [1.334, 4.201, 24.538], [10.465, 7.7, 23.065], [2.476, 10.47, 15.352], [2.821, 7.074, 19.908], [7.983, 4.181, 20.725], [4.186, 0.727, 19.318], [9.599, 0.829, 19.194], [7.882, 9.447, 24.172], [5.504, 0.439, 20.861], [4.101, 2.451, 22.786], [6.629, 9.446, 22.588], [10.463, 4.2, 23.064], [1.334, 0.7, 24.539], [8.062, 0.643, 20.594], [9.35, 9.45, 22.778], [5.354, 6.024, 18.966], [8.266, 2.466, 18.939], [5.213, 7.703, 23.076], [9.858, 9.408, 19.2], [9.03, 7.699, 24.595], [3.775, 4.201, 24.598], [5.517, 7.832, 20.896], [6.587, 4.203, 24.547], [5.478, 4.306, 20.882], [9.028, 4.2, 24.59], [2.625, 9.449, 24.172], [10.915, 2.413, 18.591], [1.333, 7.7, 24.539], [3.965, 9.23, 18.618], [6.726, 9.701, 16.056], [6.864, 5.907, 20.435], [2.863, 0.949, 20.661], [1.614, 2.422, 20.418], [1.376, 5.944, 22.582], [8.317, 5.826, 18.947], [2.627, 5.948, 24.17], [7.882, 5.95, 24.172], [4.344, 1.689, 13.278], [0.52, 2.853, 15.838], [5.218, 3.53, 17.12], [10.464, 0.701, 23.066], [4.098, 9.453, 22.786], [3.774, 0.701, 24.601], [4.099, 5.952, 22.784], [1.373, 2.448, 22.584], [9.03, 0.699, 24.593], [5.214, 0.701, 23.077], [10.624, 1.101, 20.876], [9.495, 7.536, 19.182], [1.824, 1.87, 16.98], [6.997, 9.467, 20.61], [5.215, 4.203, 23.075], [2.789, 4.211, 20.41], [4.328, 4.176, 19.076], [7.993, 7.729, 20.515], [1.375, 9.446, 22.584], [9.346, 2.45, 22.778], [2.627, 2.45, 24.17], [3.773, 7.701, 24.599], [1.533, 5.872, 20.573], [8.348, 8.182, 17.342], [2.968, 2.47, 18.548], [11.065, 5.932, 18.518], [6.668, 9.584, 18.556], [7.668, 9.529, 17.371], [5.049, 9.92, 14.22], [9.695, 4.538, 14.46], [5.857, 1.929, 15.279], [6.802, 1.236, 12.988], [5.376, 2.412, 19.331], [4.426, 7.611, 19.432], [5.738, 2.045, 13.737], [6.392, 7.876, 14.494], [5.617, 8.971, 15.249], [4.732, 2.297, 16.42], [3.34, 0.095, 13.752], [1.613, 5.96, 17.326], [4.538, 8.373, 16.107], [4.614, 0.953, 17.162], [1.695, 10.589, 17.834], [6.252, 5.958, 12.92], [10.582, 7.258, 20.834], [9.38, 4.287, 17.013], [8.538, 10.755, 17.326], [10.243, 4.2, 15.769], [0.949, 5.337, 16.075]]}, "run_times": ["melt and quench of 2 cells with the learned potential PET-MAD, 64 runs (170 atoms): 2,056 to 5,456 s each on 4 vCPUs (AMD EPYC, Intel Xeon).", "r²SCAN relaxation, 127 runs (170 atoms): 117 to 1,226 s each on 16 vCPUs (AMD EPYC, Intel Xeon).", "HSE06 single point, 4 runs (170 atoms): 515 to 1,251 s each on 16 vCPUs (AMD EPYC, Intel Xeon)."]}